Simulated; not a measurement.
{"material": "Fd-3m NdPt₂(100) on I4/mmm WSi₂(110)", "family": "joints between two conductors", "design": {"substrate": "WSi2", "film": "NdPt2", "fit": 1}, "method": "One abrupt interface between two stoichiometric slabs in vacuum, at 0 K, with the film strained to the substrate. Indices are on the axes of each space group's standard setting. Each crystal was relaxed beforehand in r²SCAN+rVV10 in VASP. The learned potential PET-MAD ranked its faces and endings, and with D3 chose the arrangement, and but for magnetic metals and some other magnets set the film's thinning and inner displacements and each slab's far face, which DFT holds as they are. r²SCAN+rVV10 in our DFT code (PAW, 480 eV, dipole correction) relaxed up to 6 Å on each side of the interface, and the same atoms of each slab alone, for up to three pairs of endings. The values are those of the pair with the highest work of separation less the cost of its two cuts, which is the potential's less what the bare slabs gain in DFT.", "check_against_measurements": {"summary": "The works were compared with published values for 30 pairs. The 6 pairs of solid elements, whose values rest on estimated surface energies, were 0.27 J/m² off (root mean square), but the 24 of a metal on a carbide, nitride or boride, mostly measured as liquid drops and then raised by 28% (the median by which the solid metals' calculated surface energies exceed their liquids' measured surface tensions), were 1.3 J/m² too high on average, and their differences hardly beat predicting none (1.15 against 1.26 J/m²). The work functions of 41 faces, nearly all of elements, were 0.31 eV off, and 0.11 eV too low on average. Works between other compounds, and the distance, are unchecked. About a fifth of the library was added after this comparison: most of its magnets, ordered alloys and semimetals, every crystal of over 24 atoms, and those with Pr, Nd or a noble gas.", "properties": {"work of separation": {"bar": "missed, with an error in a change of 1.18 J/m², against a bar of 0.45 and 1.44 for predicting no change", "least_change_taken_as_resolved": "1.45 J/m²"}, "contact potential": {"bar": "missed, with an error in a change of 0.41 eV, against a bar of 0.30 and 0.82 for predicting no change", "least_change_taken_as_resolved": "0.45 eV"}}}, "warnings": ["The 4f electrons of Nd are held in the core, as for a trivalent atom, by pslibrary's PAW files with an added f projector that was set by agreement with VASP.", "Nothing tests how far the two crystals would react in time, or whether this interface could be grown. Other faces, endings or oxygen contents can give very different values."], "substrate": {"formula": "WSi2", "space_group": "I4/mmm", "lattice_lengths_A": [3.204, 3.204, 7.795], "face": "(110)", "cells_in_the_ending": 1, "outer_planes_before_relaxing": "WSi₂, WSi₂ at 2.3 Å", "on_the_relaxed_bare_face": "each element's outermost atom lies at a depth of 0.0 Å for Si and 0.2 Å for W", "bare_work_function_eV": 4.31}, "film": {"formula": "NdPt2", "space_group": "Fd-3m", "lattice_lengths_A": [7.74, 7.74, 7.74], "face": "(100)", "cells_in_the_ending": 1, "outer_planes_before_relaxing": "Pt₂, Nd at 1.0 Å, Pt₂ at 1.9 Å, Nd at 2.9 Å", "on_the_relaxed_bare_face": "each element's outermost atom lies at a depth of 0.0 Å for Pt and 0.5 Å for Nd", "note": "The lattice lengths are the unstrained crystal's, and the bare levels the strained film's.", "bare_work_function_eV": 4.34}, "fit": "3 cells of NdPt₂(100) on 5 of WSi₂(110), with [001] along [001], in 88.3 Å² and 144 atoms; the film is strained by +0.7% and −2.4% in the plane and +1.4% along its normal", "values": {"work_of_separation_J_per_m2": 3.33, "shortest_distance_across_A": 2.32, "contact_potential_eV": 0.03}, "standard_errors": {}, "definitions": {"work_of_separation_J_per_m2": "The energy to part the interface into two relaxed slabs, with the film still strained.", "shortest_distance_across_A": "The shortest distance between an atom of the substrate and one of the film.", "contact_potential_eV": "The film's work function less the substrate's, on the bare faces that join."}, "search": ["the learned potential PET-MAD, with D3's dispersion, relaxed 30 placings of 3 pairs of endings, and has a work of separation of 3.30 J/m² for this one", "WSi₂ ends, before relaxing and in one cell of its face, in WSi₂, WSi₂ at 2.3 Å", "NdPt₂ ends, before relaxing and in one cell of its face, in Pt₂, Nd at 1.0 Å, Pt₂ at 1.9 Å, Nd at 2.9 Å", "the potential has no spin, and was given La in place of Nd"], "other_endings": ["in the same DFT with NdPt₂ ending in Nd, Pt₂ at 1.0 Å, Nd at 1.9 Å, Pt₂ at 2.9 Å, which ranks 0.59 J/m² behind: contact potential −1.70 eV and work of separation 2.63 J/m², with a bare work function of 2.62 eV for NdPt₂ and Pt–Si nearest across (its joined cell's furthest atom, of Si, moved 0.96 Å; less sure, for a rearranged bare slab)", "in the same DFT with NdPt₂ ending in Pt, Nd at 1.0 Å, Pt₂ at 1.9 Å, Nd at 2.9 Å (the cut goes through a plane of Pt₂, and leaves it partly filled, with Pt), which ranks 0.59 J/m² behind: contact potential −0.59 eV and work of separation 2.82 J/m², with a bare work function of 3.72 eV for NdPt₂ and Pt–Si nearest across (its joined cell's furthest atom, of Pt, moved 0.90 Å)"], "bonding": "shortest distance across 2.32 Å (Pt–Si, the film's atom first); contacts within 1.17 times their covalent radii and 0.7 Å of both atoms' shortest: Pt–Si 10.2 per nm² at 2.32–2.75 Å, Pt–W 5.7 per nm² at 2.53–2.91 Å, Nd–Si 5.7 per nm² at 2.91–3.30 Å, Nd–W 3.4 per nm² at 3.17–3.53 Å", "structure": {"cell_A": [[-6.739, 3.917, 0.0], [-9.061, -7.834, 0.0], [0.0, 0.0, 38.4]], "symbols": "W Si Si W Si Si W Si Si W Si Si W Si Si W Si Si W Si Si W Si Si W Si Si W Si Si W Si Si W Si Si W Si Si W Si Si W Si Si W Si Si W Si Si W Si Si W Si Si W Si Si W Si Si W Si Si W Si Si W Si Si W Si Si W Si Si W Si Si W Si Si W Si Si W Si Si Nd Pt Pt Nd Pt Pt Nd Pt Pt Nd Pt Pt Nd Pt Pt Nd Pt Pt Nd Pt Pt Nd Pt Pt Nd Pt Pt Nd Pt Pt Nd Pt Pt Nd Pt Pt Nd Pt Pt Nd Pt Pt Nd Pt Pt Nd Pt Pt Nd Pt Pt Nd Pt Pt", "substrate_atoms": 90, "positions_from_the_learned_potential_A": [[-10.15, -1.96, 7.11], [-5.69, -4.55, 6.95], [-7.88, -3.27, 6.95], [-6.78, -3.91, 9.31], [-9.03, -2.61, 9.24], [-11.28, -1.3, 9.24], [-10.15, -1.96, 11.51], [-5.67, -4.57, 11.51], [-7.9, -3.27, 11.51], [-6.78, -3.92, 13.76], [-9.04, -2.61, 13.76], [-11.27, -1.31, 13.77], [-10.15, -1.95, 15.99], [-5.66, -4.57, 16.02], [-7.9, -3.28, 16.01], [-11.25, -3.92, 18.2], [-8.96, -2.6, 18.26], [-11.27, -1.29, 18.26], [-5.64, -1.96, 7.11], [-7.92, -0.64, 6.95], [-10.11, 0.64, 6.95], [-9.01, 0.0, 9.31], [-4.52, -2.61, 9.24], [-6.77, -1.3, 9.24], [-5.65, -1.96, 11.51], [-7.9, -0.65, 11.51], [-10.13, 0.65, 11.51], [-9.02, -0.0, 13.76], [-4.52, -2.61, 13.76], [-6.76, -1.31, 13.76], [-5.65, -1.95, 15.98], [-7.9, -0.65, 16.02], [-10.14, 0.66, 16.07], [-6.79, -3.91, 18.15], [-4.61, -2.61, 18.39], [-6.77, -1.32, 18.22], [-7.87, 1.96, 7.11], [-3.41, -0.64, 6.95], [-5.6, 0.64, 6.95], [-4.51, 0.0, 9.31], [-6.75, 1.31, 9.24], [-2.26, -1.3, 9.24], [-7.88, 1.96, 11.51], [-3.39, -0.65, 11.51], [-5.62, 0.65, 11.51], [-4.51, -0.0, 13.76], [-6.76, 1.31, 13.76], [-2.26, -1.31, 13.76], [-7.88, 1.95, 15.98], [-3.39, -0.66, 16.06], [-5.63, 0.65, 16.03], [-9.01, 0.02, 18.2], [-6.81, 1.31, 18.27], [-2.27, -1.33, 18.46], [-12.43, -5.88, 7.11], [-14.7, -4.55, 6.95], [-10.16, -7.19, 6.95], [-9.06, -7.83, 9.31], [-11.31, -6.53, 9.24], [-13.55, -5.22, 9.24], [-3.37, 1.96, 11.51], [-5.62, 3.27, 11.51], [-1.11, 0.65, 11.51], [-15.8, -3.92, 13.76], [-2.25, 1.31, 13.75], [-4.49, 2.61, 13.75], [-3.38, 1.96, 15.95], [-5.62, 3.26, 16.04], [-1.11, 0.62, 15.98], [-4.51, 0.03, 18.24], [-2.24, 1.28, 18.05], [-13.42, -5.13, 18.25], [-7.92, -5.88, 7.11], [-10.2, -4.55, 6.95], [-12.39, -3.27, 6.95], [-11.29, -3.91, 9.31], [-13.54, -2.61, 9.24], [-9.04, -5.22, 9.24], [-7.92, -5.88, 11.51], [-10.18, -4.57, 11.51], [-12.41, -3.27, 11.51], [-11.29, -3.92, 13.77], [-13.54, -2.61, 13.77], [-9.04, -5.23, 13.77], [-7.93, -5.89, 16.0], [-10.17, -4.56, 16.04], [-12.4, -3.26, 16.04], [-6.77, 3.88, 18.19], [-13.51, -2.6, 18.35], [-9.07, -5.34, 18.31], [-10.14, 0.2, 31.45], [-10.62, -3.47, 30.35], [-7.92, -2.63, 30.32], [-7.34, 0.17, 29.37], [-9.7, -1.7, 28.43], [-3.62, -3.01, 28.34], [-6.64, -2.43, 27.34], [-8.69, -0.13, 26.39], [-11.33, -0.77, 26.38], [-9.31, -3.06, 25.34], [-7.7, 1.5, 24.4], [-7.02, -1.11, 24.43], [-10.04, -0.47, 23.33], [-10.64, -3.41, 22.35], [-8.01, -2.67, 22.45], [-7.36, 0.03, 21.1], [-9.9, -1.72, 20.31], [-3.46, -2.92, 20.54], [-8.66, -5.03, 31.45], [-6.82, 3.06, 30.35], [-13.19, -3.94, 30.32], [-5.87, -5.06, 29.37], [-8.23, -6.92, 28.43], [-8.89, -4.31, 28.34], [-11.91, -3.73, 27.34], [-7.22, -5.36, 26.39], [-9.86, -5.99, 26.38], [-14.55, -4.3, 25.33], [-6.36, -3.76, 24.4], [-12.29, -2.41, 24.35], [-8.6, -5.63, 23.25], [-6.84, 3.17, 22.42], [-13.24, -4.08, 22.37], [-5.93, -4.89, 21.06], [-8.15, -6.91, 20.5], [-8.87, -4.19, 20.35], [-4.87, 1.5, 31.45], [-5.35, -2.16, 30.35], [-2.66, -1.32, 30.32], [-11.14, -6.36, 29.37], [-4.43, -0.4, 28.43], [-5.1, 2.21, 28.34], [-1.38, -1.12, 27.34], [-3.43, 1.17, 26.39], [-6.06, 0.54, 26.38], [-4.03, -1.73, 25.36], [-11.54, -5.04, 24.35], [-1.7, 0.21, 24.45], [-4.76, 0.95, 23.33], [-5.3, -2.15, 22.55], [-2.69, -1.43, 22.6], [-11.24, -6.28, 20.93], [-4.37, -0.41, 20.75], [-5.46, 2.13, 20.24]], "relaxed_positions_A": [[-10.15, -1.96, 7.11], [-5.69, -4.55, 6.95], [-7.88, -3.27, 6.95], [-6.78, -3.91, 9.31], [-9.03, -2.61, 9.24], [-11.28, -1.3, 9.24], [-10.15, -1.96, 11.51], [-5.67, -4.57, 11.51], [-7.9, -3.27, 11.51], [-6.78, -3.92, 13.78], [-9.03, -2.61, 13.78], [-11.26, -1.31, 13.79], [-10.13, -1.96, 16.05], [-5.65, -4.57, 16.06], [-7.89, -3.28, 16.06], [-11.24, -3.94, 18.27], [-8.94, -2.56, 18.36], [-11.27, -1.31, 18.36], [-5.64, -1.96, 7.11], [-7.92, -0.64, 6.95], [-10.11, 0.64, 6.95], [-9.01, 0.0, 9.31], [-4.52, -2.61, 9.24], [-6.77, -1.3, 9.24], [-5.65, -1.96, 11.51], [-7.9, -0.65, 11.51], [-10.13, 0.65, 11.51], [-9.01, -0.01, 13.78], [-4.52, -2.61, 13.78], [-6.76, -1.31, 13.78], [-5.63, -1.95, 16.02], [-7.88, -0.65, 16.05], [-10.12, 0.65, 16.09], [-6.78, -3.91, 18.21], [-4.59, -2.65, 18.37], [-6.75, -1.33, 18.3], [-7.87, 1.96, 7.11], [-3.41, -0.64, 6.95], [-5.6, 0.64, 6.95], [-4.51, 0.0, 9.31], [-6.75, 1.31, 9.24], [-2.26, -1.3, 9.24], [-7.88, 1.96, 11.51], [-3.39, -0.65, 11.51], [-5.62, 0.65, 11.51], [-4.5, 0.0, 13.77], [-6.75, 1.31, 13.78], [-2.26, -1.31, 13.77], [-7.87, 1.95, 16.0], [-3.39, -0.67, 16.06], [-5.62, 0.66, 16.06], [-9.02, 0.01, 18.26], [-6.82, 1.28, 18.33], [-2.25, -1.34, 18.38], [-12.43, -5.88, 7.11], [-14.7, -4.55, 6.95], [-10.16, -7.19, 6.95], [-9.06, -7.83, 9.31], [-11.31, -6.53, 9.24], [-13.55, -5.22, 9.24], [-3.37, 1.96, 11.51], [-5.62, 3.27, 11.51], [-1.11, 0.65, 11.51], [-15.79, -3.91, 13.77], [-2.25, 1.31, 13.77], [-4.49, 2.61, 13.76], [-3.37, 1.95, 16.01], [-5.61, 3.25, 16.07], [-1.11, 0.62, 16.01], [-4.5, 0.03, 18.29], [-2.23, 1.27, 18.14], [-13.39, -5.14, 18.3], [-7.92, -5.88, 7.11], [-10.2, -4.55, 6.95], [-12.39, -3.27, 6.95], [-11.29, -3.91, 9.31], [-13.54, -2.61, 9.24], [-9.04, -5.22, 9.24], [-7.92, -5.88, 11.51], [-10.18, -4.57, 11.51], [-12.41, -3.27, 11.51], [-11.29, -3.92, 13.79], [-13.54, -2.61, 13.79], [-9.03, -5.23, 13.79], [-7.92, -5.9, 16.06], [-10.15, -4.56, 16.09], [-12.39, -3.27, 16.08], [-6.76, 3.87, 18.24], [-13.49, -2.61, 18.42], [-9.06, -5.39, 18.37], [-10.22, 0.21, 31.34], [-10.71, -3.45, 30.25], [-8.01, -2.61, 30.22], [-7.43, 0.18, 29.27], [-9.79, -1.68, 28.33], [-3.71, -2.99, 28.24], [-6.73, -2.41, 27.24], [-8.78, -0.12, 26.28], [-11.42, -0.75, 26.27], [-9.4, -3.03, 25.28], [-7.77, 1.52, 24.34], [-7.1, -1.09, 24.39], [-10.12, -0.42, 23.31], [-10.71, -3.39, 22.37], [-8.09, -2.65, 22.43], [-7.47, 0.13, 21.16], [-9.94, -1.65, 20.43], [-3.58, -2.86, 20.54], [-8.75, -5.01, 31.34], [-6.91, 3.08, 30.25], [-13.28, -3.92, 30.22], [-5.96, -5.04, 29.27], [-8.32, -6.91, 28.33], [-8.98, -4.3, 28.24], [-12.0, -3.72, 27.24], [-7.31, -5.34, 26.28], [-9.95, -5.97, 26.27], [-14.64, -4.28, 25.27], [-6.43, -3.72, 24.36], [-12.38, -2.39, 24.3], [-8.7, -5.58, 23.24], [-6.94, 3.22, 22.4], [-13.34, -4.08, 22.38], [-5.99, -4.82, 21.14], [-8.22, -6.84, 20.54], [-8.96, -4.16, 20.33], [-4.96, 1.52, 31.34], [-5.44, -2.14, 30.25], [-2.75, -1.31, 30.22], [-11.23, -6.35, 29.27], [-4.52, -0.38, 28.33], [-5.18, 2.23, 28.24], [-1.46, -1.1, 27.24], [-3.51, 1.19, 26.28], [-6.15, 0.56, 26.27], [-4.12, -1.71, 25.31], [-11.62, -5.01, 24.32], [-1.79, 0.23, 24.4], [-4.85, 0.97, 23.35], [-5.41, -2.11, 22.53], [-2.8, -1.4, 22.61], [-11.36, -6.15, 21.02], [-4.46, -0.36, 20.79], [-5.49, 2.21, 20.27]], "largest_force_eV_per_A": 0.04}, "run_times": ["structure search with the learned potential PET-MAD and D3 (144 atoms): 231 s on 16 vCPUs (AMD EPYC).", "r²SCAN+rVV10 relaxation of a slab in our DFT code, 7 runs (54 to 144 atoms): 42 to 554 s each on 16 vCPUs (AMD EPYC, Intel Xeon).", "r²SCAN+rVV10 single point of a slab in our DFT code, 7 runs (54 to 144 atoms): 65 to 675 s each on 16 vCPUs (AMD EPYC, Intel Xeon)."]}